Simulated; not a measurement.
{"formula": "Sb4Te3", "space_group": "R-3m", "property": "vacancy", "of": {"defect": "Sb vacancy", "charge": 0}, "method": {"name": "r²SCAN+rVV10 supercell, relaxed in a fixed cell", "program": "dft", "known_error": "In 25 pure metals the vacancy's energy was 0.3 eV from the measured one on average and up to 1.1 eV off; no alloy or metallic compound was checked, and of magnetic compounds only two oxides, whose O vacancies were 0.3 and 0.9 eV too high."}, "notes": ["An element's sites are numbered in the order in which the structure lists them.", "The values leave out spin–orbit coupling."], "caution": "The crystal's structure or ground state is in some doubt; see the notes after the results.", "values": {"formation_energy_with_its_atom_put_in_its_element_eV": null, "element_as": null, "change_of_net_moment_muB": null}, "structure": {"cell": {"a": 4.302, "c": 84.317}, "sites": [["Sb", "6c", 0, 0, 0.0319], ["Sb", "6c", 0, 0, 0.2507], ["Sb", "6c", 0, 0, 0.3195], ["Sb", "6c", 0, 0, 0.4626], ["Te", "6c", 0, 0, 0.1058], ["Te", "6c", 0, 0, 0.1841], ["Te", "6c", 0, 0, 0.3958]], "relaxed_in": "r²SCAN+rVV10", "starting_structure": "a measured one from the Crystallography Open Database"}, "ground_state": {"method": "r²SCAN+rVV10", "program": "dft", "energy_above_hull_meV_per_atom": 1, "magnetic_order": "none"}, "notes_on_the_results": {"notes": ["Its energy isn't settled. The electrons or holes that it frees crowd the bands of so small a supercell, which can make its energy far too high. In a supercell of 98 atoms that repeats every 11.4 Å, the calculation gave 0.41 eV for the vacancy on Sb2, against rhombohedral Sb (space group R-3m). A lone vacancy's energy in this crystal may be very different, so nothing here counts as a value. A learned potential (PET-OMat) gave DFT its first guess.", "The remaining notes are on the crystal's structure and ground state.", "The ground state's bands, in r²SCAN+rVV10, touch or overlap only slightly, and that functional can close a real gap."]}, "run_times": {"this_property": ["The learned potential PET-OMat, relaxations of a supercell with a vacancy (97 atoms, 4 defect positions): 56 s on 16 vCPUs (AMD EPYC).", "r²SCAN+rVV10 relaxation in a fixed cell, 5 runs (4 k-points): from 13 min (97 atoms, 4 steps) to 35 min (97 atoms, spin-polarised, 4 steps) on 16 vCPUs (AMD EPYC), summing to 1.7 h.", "r²SCAN+rVV10 single point, 10 runs: from 34 s (14 atoms, 168 k-points) to 14 min (97 atoms, 4 k-points, spin-polarised) on 16 vCPUs (AMD EPYC), summing to 83 min.", "r²SCAN+rVV10 single point (14 atoms, 28 k-points): 36 s on 4 vCPUs (AMD EPYC).", "r²SCAN+rVV10 single point, 2 runs (24 k-points): 11 min (98 atoms) and 14 min (97 atoms) on 32 vCPUs (AMD EPYC).", "Together these used 63 vCPU-hours.", "Its runs, timed or not, include those on the perfect crystal, but not any shared ones behind its element's energy."]}}